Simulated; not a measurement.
{"formula": "KCdCl2F", "space_group": "P2_1/m", "property": "relaxed structure and formation energy", "method": {"name": "r²SCAN+rVV10", "program": "dft"}, "notes": ["A learned potential took the relaxation's first steps, and DFT finished it. No distortion of lower symmetry was looked for, except any that an order of spins or orbitals brings, so the crystal may be unstable against one.", "The hull is built from a list of measured and predicted phases of these elements, in the same method. Most of those were relaxed by a learned potential and then loosely by DFT, which in a few left the potential's cell as it was.", "A label such as Cl1 counts that element's sites, in the structure's order.", "The formation energy is relative to bcc K, hcp Cd, Cl₂ molecules and F₂ molecules.", "Our list of phases has no other structure of this formula, so none was compared.", "The gap of a halide in r²SCAN+rVV10 is typically 25 to 35% too narrow, by our tests."], "values": {"formation_energy_eV_per_atom": -2.091, "energy_above_hull_meV_per_atom": 43, "cohesive_energy_eV_per_atom": 3.24, "band_gap_eV": 4.29, "gap_is_direct": false, "least_direct_gap_eV": 4.42, "density_g_per_cm3": 3.49, "volume_Å3_per_atom": 22.98, "magnetic_order": "none", "dimensions_of_bonding": 3, "is_polar": false, "nearest_neighbours_Å": {"Cd–F": 2.13, "K–F": 2.51, "Cd–Cl": 2.61}, "neighbours": {"K": "3 F (2 at 2.51 and 1 at 2.81 Å) and 5 Cl (1 at 3.19, 2 at 3.26 and 2 at 3.58 Å) [2 more Cl at 4.07 to 4.10 Å]", "Cd": "1 F at 2.13 Å and 5 Cl (2 at 2.61, 1 at 2.70 and 2 at 2.71 Å) [CdFCl₅ octahedron, angles 83 to 99°]", "Cl1": "2 Cd at 2.61 Å (99° apart) and 3 K (1 at 3.19 and 2 at 3.26 Å)", "Cl2": "3 Cd (1 at 2.70 and 2 at 2.71 Å) and 2 K at 3.58 Å", "F": "1 Cd at 2.13 Å and 3 K (2 at 2.51 and 1 at 2.81 Å)"}, "shortest_distances_of_other_pairs_Å": {"K–Cd": 3.72, "Cd–Cd": 3.85, "K–K": 3.97}, "lowest_mixture_of_other_formulas": [{"formula": "KCdCl3", "space_group": "Pnma", "share_of_atoms": 0.5, "formation_energy_eV_per_atom": -1.818, "structure_is_from": "the Materials Project"}, {"formula": "K2CdCl2F2", "space_group": "I4/mmm", "share_of_atoms": 0.35, "formation_energy_eV_per_atom": -2.415, "structure_is_from": "Alexandria"}, {"formula": "CdF2", "space_group": "Fm-3m", "share_of_atoms": 0.15, "formation_energy_eV_per_atom": -2.529, "structure_is_from": "the Materials Project"}], "energy_above_that_mixture_meV_per_atom": 43}, "structure": {"cell": {"a": 7.298, "b": 3.97, "c": 8.105, "beta": 101.87}, "sites": [["K", "2e", 0.1543, 0.25, 0.3595], ["Cd", "2e", 0.3409, 0.25, 0.8228], ["Cl", "2e", 0.5934, 0.25, 0.3654], ["Cl", "2e", 0.7096, 0.25, -0.0367], ["F", "2e", 0.0612, 0.25, 0.6785]], "relaxed_in": "r²SCAN+rVV10", "before_relaxation": {"source": "a calculated one from the Alexandria database", "space_group": "P2_1/m", "cell": {"a": 7.464, "b": 4.027, "c": 9.141, "beta": 106.87}, "sites": [["K", "2e", 0.1485, 0.25, 0.3864], ["Cd", "2e", 0.3587, 0.25, 0.8195], ["Cl", "2e", 0.5615, 0.25, 0.3457], ["Cl", "2e", 0.7114, 0.25, 0.0039], ["F", "2e", 0.0729, 0.25, 0.6634]]}}, "notes_on_the_results": {"notes": ["Through its 5 Cl and 1 F, Cd shares edges with 4 Cd. That count leaves out K.", "No moments survive from a start with parallel spins.", "The band gap is indirect, from a point near k = (0.44, 0.19, 0) to Γ. The least direct gap lies at Γ. Here k is in the reciprocal axes of the conventional cell."], "on_the_method": {"known_error": "On compounds with a large volume per atom in our tests, it missed measured formation enthalpies by 0.06 eV per atom and volumes by 1.7% on average. Its competing phases and elements may have used any of our builds. Put on one zero, their energies agreed within 0.13 meV per atom in nine of ten, but about one magnetic run in fifty ended in another state."}}, "run_times": {"relaxation_and_ground_state": ["The learned potential PET-MAD, first guess at the structure, which DFT may not use (10 atoms): 11 s on 4 vCPUs (AMD EPYC).", "r²SCAN+rVV10 single point (10 atoms, 36 k-points, spin-polarised): 16 s on 4 vCPUs (Intel Xeon).", "r²SCAN+rVV10 single point (10 atoms, 180 k-points): 11 s on 16 vCPUs (Intel Xeon).", "r²SCAN+rVV10 relaxation, 2 runs (10 atoms): 7 s (48 k-points, 2 steps) and 8 s (36 k-points, 9 steps) on 16 vCPUs (Intel Xeon).", "r²SCAN+rVV10 single point with band energies, 2 runs (10 atoms, 48 k-points): 11 s (bands at 101 k-points) and 11 s (bands at 59 k-points) on 16 vCPUs (Intel Xeon).", "Together these used 15 vCPU-minutes."]}}